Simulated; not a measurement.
{"formula": "TlGdSe2", "space_group": "R-3m", "property": "dielectric response", "method": {"name": "r²SCAN+rVV10 finite displacements for the vibrations and the Born charges, by forces and Berry phases, and PBEsol perturbation theory for the electronic permittivity, at 0 K, in its magnetic order and averaged over that order's domains", "program": "dft", "known_error": "In our tests on magnetic insulators, nearly all with a U, PBEsol's electronic permittivity on its own structures was typically 17% above the measured one (17 crystals, whose mean errors ran from 5 to 40%), and in CrN, where it stood in as it does here, both permittivities were about 35% above those of one measured film."}, "notes": ["The indices and the reflectance, at normal incidence, hold well below the gap and above the vibrations, and the polarisability is by Clausius and Mossotti's relation. A single permittivity is a mean over directions, and the single index and the reflectance follow from the mean electronic permittivity. The principal indices are listed lowest first, and the birefringence is their spread.", "Tensors have x along a and y in the plane of a and b, and a Born tensor is that of the atom at its site's listed position, with a row for each direction of the field.", "The listed frequencies are harmonic, at Γ and transverse, with each degenerate set given once. Stability away from Γ wasn't calculated.", "The values leave out spin–orbit coupling.", "The remaining notes are on the crystal's structure and ground state.", "The gap in r²SCAN+rVV10 is typically 20 to 30% too narrow, by our tests.", "r²SCAN+rVV10 can choose the wrong magnetic order, or give one to a crystal that really has none."], "caution": "Some of these results are doubtful; see the notes after them.", "structure": {"cell": {"a": 4.182, "c": 23.038}, "sites": [["Tl", "3a", 0, 0, 0], ["Gd", "3b", 0, 0, 0.5], ["Se", "6c", 0, 0, 0.236]], "relaxed_in": "r²SCAN+rVV10", "starting_structure": "a calculated one from the Materials Project"}, "values": {"static_permittivity": 21.9, "electronic_permittivity": 8.83, "ionic_permittivity": 13.1, "refractive_index": 2.97, "principal_refractive_indices": [2.954, 2.954, 3.008], "birefringence": 0.055, "reflectance_below_the_gap": 0.246, "electronic_polarisability_Å3_per_formula_unit": 20.1, "static_permittivity_tensor": [[20.2, 0, 0], [0, 20.2, 0], [0, 0, 25.4]], "electronic_permittivity_tensor": [[8.72, 0, 0], [0, 8.72, 0], [0, 0, 9.05]], "born_charges_e": [{"site": "Tl", "mean": 2.18, "tensor": [[1.69, 0, 0], [0, 1.69, 0], [0, 0, 3.17]]}, {"site": "Gd", "mean": 3.72, "tensor": [[4.24, 0, 0], [0, 4.24, 0], [0, 0, 2.7]]}, {"site": "Se", "mean": -2.95, "tensor": [[-2.96, 0, 0], [0, -2.96, 0], [0, 0, -2.94]]}], "infrared_active_frequencies_cm-1": [44, 66, 127, 163], "permittivity_that_each_adds": [1.65, 4.55, 5.98, 0.91], "other_optical_frequencies_cm-1": [129, 162], "highest_polar_longitudinal_frequency_cm-1": 191}, "ground_state": {"method": "r²SCAN+rVV10", "program": "dft", "energy_above_hull_meV_per_atom": 0, "magnetic_order": "antiferromagnetic"}, "notes_on_the_results": {"notes": ["Perturbation theory here doesn't take r²SCAN with spin, so the electronic permittivity is PBEsol's, on the same structure. HSE06 gave no electronic permittivity. The response to a field didn't converge with the k-points of our usual mesh, and no finer one was run. So PBEsol stood in for HSE06. In our tests PBEsol+U's value was 8 to 34% above HSE06's in seven magnets, and 81% in one with a narrow gap, so it doesn't compare well with another crystal's in HSE06.", "Of the 13.1 that the ions add to the mean permittivity, 5.98 comes from the vibration at 127 cm⁻¹ (kinetic energy 55% Se and 45% Gd), 4.55 from that at 66 cm⁻¹ (58% Tl and 34% Se) and 1.65 from that at 44 cm⁻¹ (60% Tl, 25% Gd and 15% Se). The polar vibrations' mean frequency, weighted by what each adds and taken over inverse squares, is 76 cm⁻¹.", "The lowest optical vibration's kinetic energy is 60% Tl, 25% Gd and 15% Se, and the highest one's 61% Gd and 36% Se.", "With so narrow a gap the electronic permittivity can be far off.", "The structure's symmetry forbids piezoelectricity.", "For comparison, the crystal was relaxed again and calculated wholly in PBEsol, without dispersion forces. Its volume there is 2.7% smaller. Its gap on the k-mesh is then 0.68 eV. That gives a mean electronic permittivity of 9.06 and a static one of 22.4, with the lowest vibration at 44 cm⁻¹. That relaxation, and any run in PBEsol with phonons or Berry phases, count in this record's times, but not in its values.", "The remaining notes are on the crystal's structure and ground state.", "In rougher runs, whose k-points may differ, another magnetic order lies only 0.5 meV per Gd above the one that is given, and has a gap in r²SCAN+rVV10 that is about 0.5 eV wider."]}, "run_times": {"this_property": ["r²SCAN+rVV10 finite-difference Γ-point phonons with their ground state (8 atoms, 80 k-points, spin-polarised): 82 s on 16 vCPUs (Intel Xeon).", "r²SCAN+rVV10 single point with Berry-phase polarisation, 9 runs (8 atoms, 196 k-points, spin-polarised): 11 to 32 s each on 16 vCPUs (AMD EPYC), summing to 3.3 min.", "HSE06 single point (8 atoms, 25 k-points, spin-polarised): 24 s on 16 vCPUs (AMD EPYC).", "HSE06 DFPT permittivity and Born charges with their ground state (8 atoms, 25 k-points, spin-polarised): 15 min on 32 vCPUs (AMD EPYC).", "PBEsol single point, 3 runs (8 atoms, spin-polarised): from 9 s (48 k-points) to 24 s (192 k-points) on 4 vCPUs (AMD EPYC), summing to 53 s.", "PBEsol single point with band energies, 2 runs (8 atoms, 200 k-points, spin-polarised): 17 s (bands at 168 k-points) and 17 s (bands at 183 k-points) on 16 vCPUs (AMD EPYC).", "PBEsol single point with band energies, 2 runs (8 atoms, 200 k-points, spin-polarised): 26 s (bands at 21 k-points) and 29 s (bands at 20 k-points) on 4 vCPUs (AMD EPYC).", "PBEsol DFPT permittivity and Born charges with their ground state (8 atoms, 200 k-points, further k-points of its own for the field's response, spin-polarised): 59 s on 16 vCPUs (AMD EPYC).", "PBEsol relaxation, 2 runs (8 atoms, spin-polarised): 9 s (80 k-points, 6 steps) and 11 s (200 k-points, 2 steps) on 16 vCPUs (AMD EPYC).", "PBEsol DFPT Γ-point phonons, permittivity and Born charges with their ground state (8 atoms, 200 k-points, further k-points of its own for the field's response, spin-polarised): 1.9 min on 16 vCPUs (AMD EPYC).", "Together these used 10 vCPU-hours."]}}